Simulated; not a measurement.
{"material": "amorphous Zr₅₃Hf₃₂Si₁₅ oxynitride with 38% N", "nominal_atomic_percent": {"Hf": 11.94, "N": 23.82, "O": 38.87, "Si": 5.6, "Zr": 19.77}, "how_its_cells_were_made": "The learned potential PET-MAD-S 1.6 cooled 6 melts of about 101 atoms (starting temperature 4200 to 4500 K) at 91 to 99 K/ps, with its pressure corrected to DFT's, to 45% of their starting temperature, and then to 300 K in a few ps. VASP, in r²SCAN+rVV10 without spin, then relaxed each glass's atoms and volume at 0 K. Springs kept the hot anions from pairing. So fast a quench leaves more disorder than a real glass has, and the composition may really crystallise or unmix.", "cell": "Number 5 of 6. One cell's values scatter about the glass's.", "atoms_in_the_cell": {"Hf": 12, "N": 24, "O": 40, "Si": 6, "Zr": 20}, "structure": {"method": "A learned potential's quench, last relaxed in r²SCAN+rVV10 by our DFT code.", "cubic_cell_side_angstrom": 11.001, "positions_angstrom": {"Hf": [[4.74, 0.04, 5.75], [4.51, 0.93, 8.79], [10.77, 1.27, 5.53], [1.91, 5.08, 8.76], [3.52, 0.56, 2.79], [10.19, 2.64, 8.43], [10.59, 10.92, 2.02], [9.99, 4.59, 5.75], [8.27, 8.82, 1.6], [7.96, 0.3, 4.2], [4.96, 5.35, 9.56], [8.39, 3.3, 2.56]], "N": [[6.79, 4.91, 8.75], [8.16, 7.02, 7.59], [1.55, 5.55, 3.41], [10.03, 10.93, 3.99], [6.58, 7.84, 2.4], [3.47, 9.97, 4.36], [7.53, 9.56, 8.53], [0.66, 2.07, 9.92], [10.37, 0.58, 7.62], [0.99, 10.56, 5.68], [8.25, 10.74, 2.07], [2.22, 10.57, 8.91], [9.45, 4.67, 7.9], [7.0, 4.67, 3.04], [0.75, 5.74, 7.16], [8.25, 9.74, 5.87], [6.98, 9.05, 10.99], [10.08, 3.43, 3.94], [6.35, 0.81, 10.18], [10.4, 8.95, 1.34], [6.03, 7.39, 5.04], [4.89, 10.32, 1.79], [7.09, 1.96, 3.31], [0.95, 8.38, 4.08]], "O": [[10.44, 1.99, 1.52], [5.04, 2.78, 8.8], [3.88, 7.6, 2.27], [10.42, 6.35, 4.85], [3.91, 4.38, 2.31], [4.31, 1.6, 4.41], [9.86, 3.81, 10.62], [4.47, 4.06, 5.19], [1.6, 2.4, 4.76], [8.98, 6.51, 10.25], [7.95, 4.99, 5.84], [2.29, 8.29, 6.96], [3.06, 4.93, 10.66], [3.53, 1.14, 6.97], [2.37, 2.1, 2.09], [7.67, 2.59, 0.74], [1.11, 10.85, 0.34], [8.65, 1.45, 5.73], [0.32, 5.8, 9.94], [10.98, 3.0, 6.63], [3.4, 6.29, 8.45], [4.8, 9.37, 6.91], [4.93, 9.84, 9.58], [1.52, 10.74, 2.92], [9.05, 7.88, 3.44], [3.22, 1.44, 10.44], [1.11, 3.92, 1.0], [6.1, 0.67, 7.2], [6.14, 10.33, 4.46], [1.24, 7.11, 1.14], [3.1, 8.27, 10.54], [4.89, 2.01, 1.85], [9.88, 5.61, 1.52], [8.32, 2.09, 8.63], [5.62, 6.73, 10.78], [10.74, 8.2, 6.71], [0.11, 8.49, 9.24], [5.59, 7.44, 8.32], [2.57, 3.58, 7.78], [5.39, 3.93, 10.98]], "Si": [[7.9, 5.28, 7.51], [6.58, 10.18, 9.77], [10.03, 5.46, 10.92], [0.09, 2.86, 0.29], [1.77, 9.86, 4.33], [1.76, 0.72, 10.08]], "Zr": [[0.98, 3.5, 3.12], [3.72, 8.42, 8.4], [3.14, 2.87, 6.0], [6.55, 0.82, 1.37], [5.39, 3.41, 3.51], [1.36, 6.98, 5.68], [6.73, 8.44, 6.7], [3.56, 3.15, 0.68], [2.81, 6.01, 1.81], [0.71, 9.96, 7.63], [10.95, 7.03, 2.75], [5.14, 8.66, 3.66], [1.07, 8.78, 10.93], [10.23, 6.78, 8.22], [8.19, 0.27, 7.43], [7.25, 7.4, 9.55], [9.95, 9.03, 5.01], [4.92, 8.59, 0.65], [6.86, 2.91, 9.86], [7.38, 6.52, 3.83]]}}, "density": {"method": "The volume that VASP's r²SCAN+rVV10 gave after the learned potential's quench.", "known_error": "It was 4% from the measured density (root mean square) in 45 oxide glasses and dense films.", "g_per_cm3": 6.37}, "thermal_conductivity": {"method": "Calculated by the harmonic theory of Allen and Feldman, in r²SCAN+rVV10 without spin, by our plane-wave PAW DFT code. That relaxed the cell's atoms again at its volume, to 0.003 eV/Å, and found its force constants by perturbation theory, at 500 eV and Γ. They were interpolated to 4×4×4 wavevectors, with the long-ranged forces of the Born charges. A mode's diffusivity sums its couplings to the others by the heat flux, and we gave that sum's delta function a Gaussian's standard deviation of 1.2 meV, which is four spacings of the lower half of the modes. The modes have Bose–Einstein statistics, and the structure is frozen at every temperature. Anharmonicity, the long free paths of sound waves, any electrons' heat and a film's interfaces are left out.", "known_error": "It usually reads low, and it failed its check on films. For about 55 bulk oxide glasses at room temperature, it gave a median 0.8 of the measured value, and 0.65 to 1.1 for eight in ten. About a quarter of those were measured as diffusivities, which we multiplied by our own heat capacities. For 19 oxide and nitride films the median was 0.8 too, but that range was 0.5 to 1.6, and it predicted the changes between one laboratory's films no better than assuming none. In–Zn and In–Ga–Zn oxides read 0.45 to 0.75, and no oxide of Hf or Zr could be checked. Other temperatures are nearly unchecked, and the cold values can be much lower still, as Si₃N₄'s was at 100 K.", "cautions": ["Some of these results are doubtful; see the notes after them."], "at_300_k_w_per_m_k": 0.805, "along_x_y_and_z_at_300_k_w_per_m_k": [0.782, 0.837, 0.797], "by_temperature_w_per_m_k": {"100 K": 0.39, "150 K": 0.542, "200 K": 0.657, "250 K": 0.743, "300 K": 0.805, "400 K": 0.885, "500 K": 0.931, "600 K": 0.958}, "notes_on_the_results": {"cautions": ["In this cell, some interpolated modes away from Γ are imaginary, and are left out."]}}, "dielectric_response": {"method": "Perturbation theory in r²SCAN+rVV10 by our DFT code, on a shifted 2×2×2 mesh, with the ions' part from the harmonic modes at Γ. One soft mode can dominate that part in a cell.", "known_error": "These weren't themselves checked against measurements. In 356 oxide cells both constants were a median 2% above those of a method in VASP, whose static constant erred by about 25% against measured oxides. That one was 1.6 to 1.8 times too high for five of nine films with much La or Zr, and only 0.4 to 0.6 of the four highest measured constants, those of Nb₂O₅, SrTa₂O₆, LaLuO₃ and a bismuth borate.", "electronic_dielectric_constant": 5.26, "static_dielectric_constant": 23.7, "mean_born_charges_e": {"Hf": 4.73, "N": -3.1, "O": -2.58, "Si": 3.46, "Zr": 5.0}}, "run_times": ["r²SCAN+rVV10 relaxation, perturbation theory with a field and Allen–Feldman sums in our DFT code (102 atoms): 694 s on 16 vCPUs (AMD EPYC)."]}